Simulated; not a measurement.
{"formula": "YVS3", "space_group": "Pnma", "property": "Bader charges", "method": {"name": "r²SCAN, with Bader's analysis of the density", "program": "our DFT code", "known_error": "In our tests on over 100 crystals, our DFT code's and VASP's mean charges of an element differed by 0.01 e in the median, and by about 0.3 e at most, in perchlorates, where our DFT code's match a calculation with all the electrons."}, "notes": ["A Bader charge is not an oxidation state: in a salt it's usually smaller, and in an alloy it also counts how the atoms share the space.", "Our own script averages the atoms' charges, and gives any maximum of the density on a bond between two like atoms of a non-metal or metalloid to those atoms.", "The remaining notes are on the crystal's structure and ground state.", "r²SCAN can choose the wrong magnetic order, or give one to a crystal that really has none."], "caution": "The crystal's structure or ground state is in some doubt; see the notes after the results.", "structure": {"cell": {"a": 6.804, "b": 9.085, "c": 6.239}, "sites": [["Y", "4c", 0.1023, 0.25, 0.4586], ["V", "4a", 0, 0, 0], ["S", "4c", 0.4697, 0.25, 0.6301], ["S", "8d", 0.1868, 0.56, 0.6747]], "relaxed_in": "r²SCAN", "starting_structure": "a calculated one from the Alexandria database"}, "values": {"mean_charges_e": {"Y": 2.04, "V": 1.54, "S": -1.19}, "mean_basin_volumes_Å3": {"Y": 14.1, "V": 9.7, "S": 24.2}}, "ground_state": {"method": "r²SCAN", "program": "our DFT code", "energy_above_hull_meV_per_atom": 31, "magnetic_order": "ferromagnetic"}, "notes_on_the_results": {"notes": ["The remaining notes are on the crystal's structure and ground state.", "Calculated moments can open a gap as narrow as this crystal's in one that is really a metal, as r²SCAN's do in TaSe₂, though a real gap may also be wider."]}, "run_times": {"this_property": ["Our DFT code, r²SCAN single point with Bader charges (20 atoms, 128 k-points, spin-polarised): 38 s on 16 vCPUs (AMD EPYC)."]}}